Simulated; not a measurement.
{"formula": "AgGa5Bi", "space_group": "P4/mmm", "property": "relaxed structure and formation energy", "method": {"name": "r²SCAN", "program": "dft", "known_error": "On alloys and other crystals with few anions or none in our tests, it missed measured formation enthalpies by 0.05 eV per atom and volumes by 1.5% on average. Its competing phases and elements may have used any of our builds. Put on one zero, their energies agreed within 0.13 meV per atom in nine of ten, but about one magnetic run in fifty ended in another state."}, "notes": ["A learned potential took the relaxation's first steps, and DFT finished it. No distortion of lower symmetry was looked for, except any that an order of spins or orbitals brings, so the crystal may be unstable against one.", "The values with spin–orbit coupling rest on a further run, with no atom moved. All the others leave it out.", "The hull is built from a list of measured and predicted phases of these elements, in the same method. Most of those were relaxed by a learned potential and then loosely by DFT, which in a few left the potential's cell as it was.", "In our tests the cohesive energies of 22 transition metals missed by 0.4 eV per atom on average, and a compound carries its elements' errors in proportion.", "Without spin–orbit coupling, which lowers free atoms of Tl, Pb, Bi and Po, the cohesive energy is too high.", "The states at the Fermi level are averaged over about 0.1 eV.", "A label such as Ga1 counts that element's sites, in the structure's order.", "The formation energy is relative to fcc Ag, α-Ga and rhombohedral Bi.", "Our list of phases has no other structure of this formula, so none was compared."], "caution": "Some of these results are doubtful; see the notes after them.", "structure": {"cell": {"a": 4.106, "c": 8.613}, "sites": [["Ag", "1a", 0, 0, 0], ["Ga", "1c", 0.5, 0.5, 0], ["Ga", "4i", 0, 0.5, 0.2357], ["Bi", "1d", 0.5, 0.5, 0.5]], "relaxed_in": "r²SCAN", "before_relaxation": {"source": "a calculated one from the Alexandria database", "space_group": "P4/mmm", "cell": {"a": 4.311, "c": 8.293}, "sites": [["Ag", "1a", 0, 0, 0], ["Ga", "1c", 0.5, 0.5, 0], ["Ga", "4i", 0, 0.5, 0.2353], ["Bi", "1d", 0.5, 0.5, 0.5]]}}, "values": {"formation_energy_eV_per_atom": 0.15, "energy_above_hull_meV_per_atom": 160, "cohesive_energy_eV_per_atom": 2.61, "band_gap_eV": 0.0, "states_at_fermi_level_per_eV_per_atom": 0.34, "unenhanced_sommerfeld_coefficient_mJ_per_K2_per_mol_of_atoms": 0.8, "density_g_per_cm3": 7.61, "volume_Å3_per_atom": 20.74, "magnetic_order": "none", "formation_energy_with_spin_orbit_eV_per_atom": 0.158, "band_gap_with_spin_orbit_eV": 0.0, "states_at_fermi_level_with_spin_orbit_per_eV_per_atom": 0.33, "dimensions_of_bonding": 3, "is_polar": false, "nearest_neighbours_Å": {"Ag–Ga": 2.89, "Ga–Ga": 2.89, "Ga–Bi": 3.06}, "neighbours": {"Ag": "12 Ga (8 at 2.89 and 4 at 2.90 Å) [cuboctahedron]", "Ga1": "8 Ga at 2.89 Å and 4 Ag at 2.90 Å [cuboctahedron]", "Ga2": "2 Ag at 2.89 Å, 6 Ga (2 at 2.89 and 4 at 2.90 Å) and 2 Bi at 3.06 Å", "Bi": "8 Ga at 3.06 Å"}, "lowest_mixture_of_other_formulas": [{"formula": "Ga", "share_of_atoms": 0.524}, {"formula": "GaBi", "space_group": "F-43m", "share_of_atoms": 0.286, "formation_energy_eV_per_atom": -0.025, "structure_is_from": "the Materials Project"}, {"formula": "Ag3Ga", "space_group": "R3", "share_of_atoms": 0.191, "formation_energy_eV_per_atom": -0.014, "structure_is_by_analogy": true}], "energy_above_that_mixture_meV_per_atom": 160}, "notes_on_the_results": {"notes": ["In a separate calculation of its elastic constants at 0 K, a strain lowered the structure's energy, so it came out mechanically unstable. These values are for it undistorted.", "No moments survive from a start with parallel spins."]}, "run_times": {"relaxation_and_ground_state": ["The learned potential PET-MAD, first guess at the structure, which DFT may not use (7 atoms): 9 s on 4 vCPUs (Intel Xeon).", "r²SCAN single point, 4 runs (7 atoms): from 7 s (576 k-points) to 12 s (64 k-points, spin-polarised) on 4 vCPUs, summing to 37 s.", "r²SCAN relaxation (7 atoms, 294 k-points, 5 steps): 8 s on 4 vCPUs (AMD EPYC).", "r²SCAN relaxation (7 atoms, 576 k-points, 6 steps): 6 s on 16 vCPUs (AMD EPYC).", "r²SCAN single point with band energies (7 atoms, 294 k-points, bands at 160 k-points): 8 s on 4 vCPUs (AMD EPYC).", "r²SCAN single point with density of states (7 atoms, 128 k-points, 1,024-point k-mesh for the density of states): 21 s on 4 vCPUs (Intel Xeon).", "r²SCAN+SOC single point with density of states (7 atoms, 128 k-points, 1,024-point k-mesh for the density of states): 9 s on 16 vCPUs (AMD EPYC).", "Together these used 9.5 vCPU-minutes."]}}